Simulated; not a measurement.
{"formula": "Cd0.875Mg0.125GeAs2", "space_group": "I-42d", "property": "random alloy", "of": {"alloy": "Cd1-xMgxGeAs2", "x": 0.125}, "method": {"name": "r²SCAN+rVV10 on a special quasirandom cell of 96 atoms, at 0 K and without the entropy of mixing; the gap is HSE06's without spin–orbit coupling, self-consistent on one k-point, plus what a dense mesh adds in the end members, and with degenerate band edges averaged", "program": "The DFT code, and icet 4.0 for the arrangement", "known_error": "In our tests on 14 alloys of tetrahedral semiconductors, the gap (with spin–orbit coupling, where that was calculated) was on average 0.2 eV narrower than the measured one (mostly at low temperature); and six alloys' interaction parameters lay on average 0.03 eV from those fitted to phase diagrams, usually above."}, "notes": ["In our tests two codes' mixing energies differed by up to 1.3 meV per atom, which here would be 0.05 eV in the interaction parameter.", "The cell holds only 3 Mg atoms, so it is a rough stand-in for a random alloy, above all for the bowing.", "The distances are means over each shared site's 4 nearest atoms."], "values": {"band_gap_eV": 0.65, "band_gap_with_spin_orbit_eV": null, "gap_type": "direct", "valence_top_at": "Γ", "conduction_bottom_at": "Γ", "bowing_at_this_x_eV": 0.04, "end_members_gaps_in_this_structure_eV": {"CdGeAs2": 0.52, "MgGeAs2": 1.57}, "mixing_energy_meV_per_atom": -0.1, "interaction_parameter_eV_per_shared_site": -0.005, "formation_energy_eV_per_atom": -0.159, "density_g_per_cm3": 5.41, "volume_Å3_per_atom": 24.86, "volume_above_vegards_law_percent": 0.0, "mean_nearest_neighbour_distances_Å": {"Cd–As": 2.64, "Mg–As": 2.6}}, "structure": {"cell": {"a": 5.955, "c": 11.216}, "sites": [[{"Cd": 0.875, "Mg": 0.125}, "4a", 0, 0, 0], ["Ge", "4b", 0, 0, 0.5], ["As", "8d", 0.278, 0.25, 0.125]], "relaxed_in": "r²SCAN+rVV10", "starting_structure": "one between the relaxed CdGeAs2 and MgGeAs2, both begun in the structure of CdGeAs2, which is a calculated one from the Materials Project"}, "ground_state": {"method": "r²SCAN+rVV10", "program": "dft", "energy_above_hull_meV_per_atom": 0}, "notes_on_the_results": {"notes": ["The gap with spin–orbit coupling has no value, since an end member's gap in r²SCAN+rVV10 is too narrow for the coupling's change to be told. Taken as it stands, the coupling's change of −0.05 eV would give 0.60 eV.", "The structure is the supercell's average, in CdGeAs2's symmetry, and the atoms lie up to 0.05 Å from its sites. A learned potential took the relaxation's first steps, and DFT finished it.", "The formation energy is relative to hcp Cd, hcp Mg, diamond Ge and grey As."]}, "run_times": {"this_property": ["r²SCAN+rVV10 single point, 5 runs (8 atoms): from 4 s (75 k-points, light settings) to 9 s (256 k-points) on 4 vCPUs (AMD EPYC), summing to 35 s.", "r²SCAN+rVV10 relaxation (8 atoms, 200 k-points, 5 steps): 9 s on 16 vCPUs (AMD EPYC).", "r²SCAN+rVV10 single point with band energies, 3 runs (8 atoms, 147 k-points): from 8 s (bands at 3 k-points) to 13 s (bands at 70 k-points) on 4 vCPUs (AMD EPYC), summing to 30 s.", "The learned potential PET-MAD, first guess at the structure, which DFT may not use (8 atoms): 17 s on 4 vCPUs (AMD EPYC).", "r²SCAN+rVV10 single point, 4 runs (8 atoms): from 10 s (200 k-points) to 14 s (96 k-points) on 4 vCPUs (AMD EPYC), summing to 49 s.", "r²SCAN+rVV10 relaxation (8 atoms, 75 k-points, 5 steps): 11 s on 4 vCPUs (AMD EPYC).", "r²SCAN+rVV10 relaxation (96 atoms, 2×2×2 k-mesh, 4 steps): 2.8 min on 16 vCPUs (AMD EPYC).", "r²SCAN+rVV10 single point with band energies, 4 runs (8 atoms): from 8 s (12 k-points, bands at 4 k-points) to 14 s (75 k-points, bands at 49 k-points) on 4 vCPUs (AMD EPYC), summing to 40 s.", "r²SCAN+rVV10 single point with band energies (96 atoms, 1 k-point, bands at 1 k-point): 29 s on 16 vCPUs (AMD EPYC).", "The learned potential PET-MAD, relaxations of the shaken end members, with the choice of their supercell (96 atoms): 58 s on 4 vCPUs (AMD EPYC).", "HSE06 single point with band energies, 4 runs (8 atoms, bands at 4 k-points): from 19 s (12 k-points) to 30 s (75 k-points) on 16 vCPUs (AMD EPYC), summing to 94 s.", "icet and the learned potential PET-MAD, search for a special quasirandom structure, and its relaxation to start DFT from (96 atoms): 41 s on 4 vCPUs (AMD EPYC).", "r²SCAN+rVV10+SOC single point with band energies, 2 runs (8 atoms, 12 k-points, bands at 4 k-points): 20 to 24 s each on 4 vCPUs (AMD EPYC).", "HSE06 single point with unfolded bands (96 atoms, 1 k-point, bands at 1 k-point): 31 min on 32 vCPUs (AMD EPYC).", "Together these used 18 vCPU-hours.", "Its runs, timed or not, include those on its pure end members."]}}